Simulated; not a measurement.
{"formula": "FeZnAl2", "space_group": "P4/mmm", "property": "orbital make-up of the electronic states", "method": {"name": "r²SCAN, with Löwdin's projections of the states", "program": "our DFT code", "known_error": "In our tests on 61 crystals, our DFT code and VASP agreed within 0.05 eV on a centre and 1 point on a share nine times in ten, but another choice of orbitals often changes a share by 10 to 60% of itself, and typically moves a centre by 0.1 eV, or by 0.3 for an early metal's d and 0.7 for a metal's p."}, "notes": ["Our DFT code projects the states on free atoms' orbitals, made orthogonal by Löwdin's method, and our own script averages over energy, so counts and shares are approximate.", "A shell's centre is the mean energy of the middle 80% of its filled states, over all its element's atoms, and its marks are the means around their 10% and 90% points. Its count includes its share of the bonds, so a formally empty shell has one too.", "In our tests against measurement (in arXiv:1505.05245 and arXiv:2007.11150), r²SCAN put the d states of Zn and Cd 1.6 to 3.2 eV too high.", "Energies are from the Fermi level, and states are counted down to −12 eV, or −17 for Zn 3d and Al 3p. A shell may have gaps between its marks, so its centre is a mean and needn't be a level. Weight in a distant band can pull a mark far out, and the centre too.", "Densities of states are of both spins, and are converged to about 5%, except beside narrow peaks and in dips. Those at the Fermi level are averaged over about 0.1 eV, so beside a steep edge they take in its tail.", "The rest of the states lies in shells that aren't named, such as most elements' outer s, or in no orbital, as between the atoms. Most metals' empty p shells aren't projected on, so their neighbours' counts and shares take in part of that weight.", "The remaining notes are on the crystal's structure and ground state.", "r²SCAN puts the magnetic metals Cr, Fe and Co too low in energy beside many of their compounds, so one that has been made can seem unstable, most of all where that element is among its competing phases.", "r²SCAN can give a metal moments that are too large, or that the real one lacks, and can choose the wrong order."], "structure": {"cell": {"a": 2.999, "c": 5.867}, "sites": [["Fe", "1a", 0, 0, 0], ["Zn", "1b", 0, 0, 0.5], ["Al", "2h", 0.5, 0.5, 0.2256]], "relaxed_in": "r²SCAN", "starting_structure": "a calculated one from the Alexandria database"}, "values": {"filled_shells": {"Fe 3d": {"electrons_per_atom": 7.1, "centre_eV": -1.99, "lower_mark_eV": -4.0, "upper_mark_eV": -0.8}, "Zn 3d": {"electrons_per_atom": 9.9, "centre_eV": -8.23, "lower_mark_eV": -8.6, "upper_mark_eV": -7.7}, "Al 3p": {"electrons_per_atom": 2.6, "centre_eV": -4.5, "lower_mark_eV": -8.9, "upper_mark_eV": -1.3}}, "states_at_the_fermi_level_per_eV_per_atom": 0.26, "mean_states_per_eV_per_atom_in_ranges_from_the_fermi_level": {"−1.5 to 0 eV": 0.63, "−0.3 to 0 eV": 0.28, "0 to 0.3 eV": 0.24, "0 to 1.5 eV": 0.36}, "shares_at_the_fermi_level_percent": {"Fe 3d": 44, "Al 3p": 26, "Zn 3d": 1, "the rest": 29}, "states_at_the_fermi_level_per_eV_per_atom_of_its_element": {"Fe 3d": 0.45, "Zn 3d": 0.01, "Al 3p": 0.14}}, "ground_state": {"method": "r²SCAN", "program": "our DFT code", "energy_above_hull_meV_per_atom": 72, "magnetic_order": "antiferromagnetic"}, "notes_on_the_results": {"notes": ["Within 1.5 eV of the Fermi level the density of states, per eV and atom and averaged over about 0.1 eV, is highest (1.17) at −1.00 eV. It stays above half of that from −2.43 to −0.78 eV, which reaches beyond those 1.5 eV. Within 1.5 eV of the Fermi level it is lowest (0.23) at +0.10 eV."]}, "run_times": {"this_property": ["Our DFT code, r²SCAN single point with density of states (8 atoms, 486 k-points, 2,816-point k-mesh for the density of states, spin-polarised): 22 s on 16 vCPUs (AMD EPYC)."]}}